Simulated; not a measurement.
{"formula": "Sc2CoZn", "space_group": "Cmcm", "property": "optical response and colour of a metal", "method": {"name": "r²SCAN", "program": "dft", "known_error": "In our tests on 21 metals, its reflectance near 633 nm missed the measured one by 4 percentage points in the median, but by 19 to 28 in copper, TiN and AuAl₂, and in an earlier test by 38 in VN."}, "notes": ["The spectrum is that of independent particles, without local fields or spin–orbit coupling. The free electrons' damping isn't calculated, but taken as 0.1 eV. The transitions between bands are smeared by 0.1 eV, and their lifetimes, which would smooth peaks and dips, are left out.", "A reflectance is a flat surface's at normal incidence, and the colour is that of its mirror reflection in daylight. They and ε are means over polarisations. The film is free-standing and has that mean ε, and the sunlight is AM1.5G. The sphere is far smaller than the wavelength, and a value for a range is a mean over photon energy. The dip is the lowest clear local minimum from 390 to 750 nm, and its place is only rough.", "These are the figures of the magnetic order that is given, and can change much with that order. The plasma energy and colour can be far off if the moments are false.", "The lowest plasmon is taken as the first energy at which ε₁ rises through zero with an ε₂ under 2, or under 5 if that zero is sharp. The strongest peak of energy loss can lie far higher. Over 8 eV ε₁ often grazes zero, so the plasmon can be many eV wide, and another zero could have counted. Its energy hasn't been tested against measurement.", "The remaining notes are on the crystal's structure and ground state.", "r²SCAN puts the magnetic metals Cr, Fe and Co too low in energy beside many of their compounds, so one that has been made can seem unstable, most of all where that element is among its competing phases.", "r²SCAN can give a metal moments that are too large, or that the real one lacks, and can choose the wrong order."], "structure": {"cell": {"a": 6.465, "b": 9.258, "c": 4.586}, "sites": [["Sc", "8g", 0.2396, 0.1241, 0.25], ["Co", "4c", 0, 0.8731, 0.25], ["Zn", "4c", 0, 0.3739, 0.25]], "relaxed_in": "r²SCAN", "starting_structure": "a calculated one from the Open Quantum Materials Database"}, "values": {"unscreened_plasma_energy_of_free_electrons_eV": 4.02, "least_unscreened_plasma_energy_over_polarisations_eV": 3.66, "polarisation_of_plasmon_and_onset": "along a", "lowest_plasmon_eV": 13.68, "interband_onset_eV": null, "reflectance_percent": {"450 nm": 45, "550 nm": 46, "633 nm": 41, "650 nm": 41}, "permittivity_at_633_nm": {"ε1": 5.6, "ε2": 13}, "dip_in_reflectance": {"wavelength_nm": 730, "reflectance_percent": 38}, "interband_ε2": {"0.5 eV": 65, "0.75 eV": 31, "1 eV": 18, "1.25 eV": 11, "1.5 eV": 9.8, "2 eV": 13, "3 eV": 13, "5 eV": 6.8}, "colour_CIELAB": {"L*": 73, "a*": -4, "b*": -1, "C*": 4}, "sunlight_absorbed_by_an_opaque_piece_percent": 48, "daylight_through_a_10_nm_film_percent": 29, "width_of_hyperbolic_range_eV": 0.0, "absorption_of_a_small_sphere_in_water_um2_per_um3": {"400 to 700 nm": 15, "700 to 1350 nm": 9.9}, "mean_interband_ε2_from_800_to_2500_nm": 23}, "ground_state": {"method": "r²SCAN", "program": "dft", "energy_above_hull_meV_per_atom": 35, "magnetic_order": "ferromagnetic"}, "notes_on_the_results": {"notes": ["The free electrons' plasma energy is 4.02 eV (4.4 along a, 3.7 along b and 4.0 along c). The plasmon is given for light polarised along a, where the crystal conducts best. That polarisation's ε₁ first rises through zero at 1.47 eV, but with an ε₂ of 9.7 that is too damped to count as a plasmon. The lowest zero that is sharp, or has little loss, is the plasmon at 13.68 eV.", "Up to 8 eV, the mean ε₂ of the transitions between bands has a local peak of 16 at 2.3 eV. For light polarised along a, the ε₂ of the transitions between bands is already over 1 at 0.3 eV, the lowest energy that is looked at, so no onset is given. A clear window, in which it stays under 1 just above the plasmon, is looked for only where the plasmon lies under 5 eV.", "At 633 nm, depending on the polarisation, it reflects 42% along a, 42% along b and 39% along c, a contrast of 4 points by the unrounded values.", "Between 0.5 and 5 eV, a small sphere of it in water absorbs with its most prominent peak at 1.39 eV, where its cross-section for each volume is 14 μm² per μm³ and ε is −1.4 + 8.0i for the polarisation that absorbs most. By 5 eV that cross-section has risen further, to 75. The sphere's plasmon needs ε₁ near −3.5 and a small ε₂.", "From 3.32 eV to 3.69 eV, ε₁ is negative for one polarisation and positive for another, and that is the widest of several such stretches. But to count as hyperbolic it has to be larger in size than ε₂ in both, and no such range is 0.05 eV wide. Within that stretch it comes nearest at 3.39 eV, where ε is 0.41 + 12i along a, −0.46 + 13i along b and −0.40 + 13i along c.", "The remaining notes are on the crystal's structure and ground state.", "The crystal lies 35 meV per atom above another structure of this formula, one from Alexandria in space group P4/mmm."]}, "run_times": {"this_property": ["r²SCAN single point with independent-particle optics (8 atoms, 672 k-points, 336-point k-mesh for the optics, 125 bands, k·p interpolation between the k-points, spin-polarised): 51 s on 16 vCPUs (AMD EPYC)."]}}